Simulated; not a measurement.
{"formula": "La3CuSiS7", "space_group": "P6_3", "property": "surface energy and band edges", "of": {"face": "(1 1 -2 0)", "termination": "La, with LaS at 0.37 Å beneath it as cut"}, "method": {"name": "r²SCAN on a slab, with HSE06 for the band edges that are marked so", "program": "dft", "known_error": "In our tests on ten faces, ionisation energies were on average 0.4 eV off in HSE06 and 0.8 in r²SCAN, and up to 1.1 and 1.7 too low (MgO), and seven faces' affinities 0.3 and 0.4 eV off on average, and up to 0.9 and 1.2; the surface energy is untested."}, "notes": ["The band edges are the crystal's own, and leave out the face's states in the gap.", "The cut breaks 15.2 La–S (2.88 to 3.17 Å) and 1.9 La–Cu (3.25 Å) bonds per nm², for the two new faces together.", "The La–Cu pairs were taken for bonds by their distances alone. Here those atoms are at most weakly bonded to each other, so those pairs are better read as contacts.", "The slab is bare and stoichiometric. A learned potential (PET-OMat) chose its cut and starting positions, from which r²SCAN relaxed it, with its middle held. A reconstruction may have been missed.", "The remaining notes are on the crystal's structure and ground state.", "r²SCAN puts Cu's and Ag's filled d levels too high, so such a compound's gap is typically 0.6 to 1.1 eV too narrow, and can close."], "values": {"surface_energy_J_per_m2": 0.9, "ionisation_energy_eV": 4.09, "electron_affinity_eV": 2.06, "ionisation_energy_hse06_eV": 4.55, "electron_affinity_hse06_eV": 1.88, "gap_at_face_eV": 1.18, "filled_surface_states_above_valence_top_eV": 0.56, "empty_surface_states_below_conduction_bottom_eV": 0.28, "tensile_surface_stress_averaged_over_directions_N_per_m": 0.3, "outer_atoms_move_out_from_slab_middle_A": {"La": -0.29}}, "structure": {"cell": {"a": 10.358, "c": 5.851}, "sites": [["La", "6c", 0.1233, 0.3568, 0], ["Cu", "2a", 0, 0, 0.0223], ["Si", "2b", "1/3", "2/3", 0.4138], ["S", "2b", "1/3", "2/3", 0.7732], ["S", "6c", 0.0843, 0.2466, 0.5135], ["S", "6c", 0.1161, 0.5899, 0.2752]], "relaxed_in": "r²SCAN", "starting_structure": "a calculated one from the Materials Project", "slab": {"atoms": 72, "thickness_A": 15.5, "surface_cell": {"a": 5.85, "b": 17.94, "gamma": 90.0}}}, "ground_state": {"method": "r²SCAN", "program": "dft", "energy_above_hull_meV_per_atom": 0, "magnetic_order": "none"}, "notes_on_the_results": {"notes": ["Another cut of this face gives 0.9 J/m²."]}, "run_times": {"this_property": ["The learned potential PET-OMat, first guess at the structure, which DFT may not use (24 atoms): 8 s on 4 vCPUs (Intel Xeon).", "The learned potential PET-OMat, screening and relaxations of candidate slabs, 5 runs (at most 128 atoms): from 59 s (1 face) to 9.2 min (13 faces) on 16 vCPUs, summing to 14 min.", "r²SCAN relaxation in a fixed cell, 6 runs (cell with vacuum): from 34 s (48 atoms, 6 k-points, 5 steps) to 70 s (72 atoms, 3 k-points, 7 steps) on 16 vCPUs (AMD EPYC), summing to 5.4 min.", "r²SCAN single point, 21 runs: from 20 s (48 atoms, 6 k-points, cell with vacuum) to 14 min (120 atoms, 30 k-points, cell with vacuum) on 16 vCPUs (AMD EPYC), summing to 41 min.", "r²SCAN single point, 5 runs (24 atoms): from 15 s (20 k-points) to 67 s (40 k-points) on 4 vCPUs (AMD EPYC), summing to 3.2 min.", "r²SCAN single point (120 atoms, 25 k-points, cell with vacuum): 8.3 min on 32 vCPUs (AMD EPYC).", "r²SCAN single point with band energies, 3 runs (72 atoms, 8 k-points, bands at 18 k-points, cell with vacuum): 2.7 to 3.3 min each on 16 vCPUs (AMD EPYC), summing to 8.9 min.", "r²SCAN single point with band energies, 2 runs (24 atoms, bands at 1 k-point): 18 s (16 k-points) and 30 s (36 k-points) on 4 vCPUs (AMD EPYC).", "HSE06 single point with band energies (24 atoms, 36 k-points, bands at 2 k-points): 63 s on 32 vCPUs (Intel Xeon).", "HSE06 single point, 3 runs (48 atoms, cell with vacuum): from 16 min (3 k-points) to 38 min (6 k-points) on 16 vCPUs (AMD EPYC), summing to 73 min.", "Together these used 43 vCPU-hours.", "These runs were for 9 cuts of its faces together."]}}